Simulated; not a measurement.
{"formula": "CaLaAgSe3", "space_group": "Cmcm", "property": "relaxed structure and formation energy", "method": {"name": "r²SCAN+rVV10", "program": "dft", "known_error": "On compounds with a large volume per atom in our tests, it missed measured formation enthalpies by 0.06 eV per atom and volumes by 1.7% on average. Its competing phases and elements may have used one too. Put on one zero, their energies agreed within 0.13 meV per atom in nine of ten, but about one magnetic run in fifty ended in another state."}, "notes": ["A learned potential took the relaxation's first steps, and DFT finished it. No distortion of lower symmetry was looked for, except any that an order of spins or orbitals brings, so the crystal may be unstable against one.", "The hull is built from a list of measured and predicted phases of these elements, in the same method. Most of those were relaxed by a learned potential and then loosely by DFT, which in a few left the potential's cell as it was.", "In our tests the cohesive energies of 22 transition metals missed by 0.4 eV per atom on average, and a compound carries its elements' errors in proportion.", "A label such as Se1 counts that element's sites, in the structure's order.", "Our list of phases has no other structure of this formula, so none was compared.", "r²SCAN+rVV10 puts Cu's and Ag's filled d levels too high, so such a compound's gap is typically 0.6 to 1.1 eV too narrow, and can close."], "structure": {"cell": {"a": 4.165, "b": 13.494, "c": 11.115}, "sites": [["Ag", "4c", 0, 0.4792, 0.25], ["Ca", "4c", 0, 0.7593, 0.25], ["La", "4a", 0, 0, 0], ["Se", "4c", 0, 0.101, 0.25], ["Se", "8f", 0, 0.3515, 0.0736]], "relaxed_in": "r²SCAN+rVV10", "before_relaxation": {"source": "a calculated one from the Alexandria database", "space_group": "Cmcm", "cell": {"a": 4.199, "b": 13.616, "c": 11.235}, "sites": [["Ag", "4c", 0, 0.4801, 0.25], ["Ca", "4c", 0, 0.7608, 0.25], ["La", "4a", 0, 0, 0], ["Se", "4c", 0, 0.1019, 0.25], ["Se", "8f", 0, 0.3528, 0.0736]]}}, "values": {"formation_energy_eV_per_atom": -1.718, "energy_above_hull_meV_per_atom": 83, "cohesive_energy_eV_per_atom": 4.67, "band_gap_eV": 1.8, "gap_is_direct": false, "least_direct_gap_eV": 1.99, "density_g_per_cm3": 5.57, "volume_Å3_per_atom": 26.03, "magnetic_order": "none", "dimensions_of_bonding": 3, "is_polar": false, "nearest_neighbours_Å": {"Ag–Se": 2.61, "Ca–Se": 2.98, "La–Se": 3.0}, "neighbours": {"Ag": "4 Se (2 at 2.61 and 2 at 2.65 Å) and 4 La at 3.48 Å [AgSe₄ tetrahedron, angles 97 to 114°]", "Ca": "6 Se (2 at 2.98 and 4 at 3.12 Å) [CaSe₆ trigonal prism]", "La": "6 Se (4 at 3.00 and 2 at 3.09 Å) and 4 Ag at 3.48 Å [LaSe₆ octahedron]", "Se1": "2 Ag at 2.65 Å (103° apart), 2 Ca at 2.98 Å and 2 La at 3.09 Å", "Se2": "1 Ag at 2.61 Å, 2 La at 3.00 Å and 2 Ca at 3.12 Å"}, "shortest_distances_of_other_pairs_Å": {"Ag–Ca": 3.63}, "lowest_mixture_of_other_formulas": [{"formula": "La10Se19", "space_group": "P4_2/n", "share_of_atoms": 0.483, "formation_energy_eV_per_atom": -2.102, "structure_is_from": "the Materials Project"}, {"formula": "CaSe", "space_group": "Fm-3m", "share_of_atoms": 0.333, "formation_energy_eV_per_atom": -2.337, "structure_is_from": "the Materials Project"}, {"formula": "Ag", "share_of_atoms": 0.133}, {"formula": "Ag2Se", "space_group": "P2_12_12_1", "share_of_atoms": 0.05, "formation_energy_eV_per_atom": -0.125, "structure_is_from": "the Materials Project"}], "energy_above_that_mixture_meV_per_atom": 83}, "notes_on_the_results": {"notes": ["Through its 4 Se, Ag shares edges with 3 Ca and 4 La, and corners with 2 Ag (Ag–Se–Ag 103°) and 2 Ca. Through its 6 Se, Ca shares faces with 2 Ca, edges with 3 Ag and 2 La, and corners with 2 Ag and 8 La. Through its 6 Se, La shares edges with 4 Ag, 2 Ca and 2 La, and corners with 8 Ca and 2 La (La–Se–La 128°).", "The formation energy is relative to fcc Ag, fcc Ca, double hcp La and trigonal Se.", "No moments survive from a start with parallel spins.", "The band gap is indirect, from Γ to the zone-boundary point k = (0, 1, 0). The least direct gap lies at a point near k = (0, 0.5, 0). Here k is in the reciprocal axes of the conventional cell."]}, "run_times": {"relaxation_and_ground_state": ["The learned potential PET-MAD, first guess at the structure, which DFT may not use (12 atoms): 18 s on 4 vCPUs (AMD EPYC).", "r²SCAN+rVV10 single point, 2 runs (12 atoms): 22 s (144 k-points) and 25 s (40 k-points, spin-polarised) on 4 vCPUs (AMD EPYC).", "r²SCAN+rVV10 relaxation (12 atoms, 40 k-points, 5 steps): 15 s on 16 vCPUs (AMD EPYC).", "r²SCAN+rVV10 single point with band energies (12 atoms, 40 k-points, bands at 52 k-points): 10 s on 16 vCPUs (AMD EPYC).", "r²SCAN+rVV10 single point with band energies (12 atoms, 40 k-points, bands at 16 k-points): 15 s on 4 vCPUs (AMD EPYC).", "Together these used 12 vCPU-minutes."]}}